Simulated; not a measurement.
{"formula": "Tm6UO12", "space_group": "R-3", "property": "point defect", "of": {"defect": "Nb on U's site"}, "method": {"name": "r²SCAN supercell at one k-point, searched from several starting structures in PBEsol, relaxed in VASP, given its energies by single points in our DFT code, corrected for its size, and set against HSE06's band edges", "program": "VASP 6.6.1 for the supercells' structures, with our DFT code for their energies, our DFT code for the band edges and the permittivity, and pydefect 0.10.1 for the correction", "known_error": "Twenty-four acceptors' levels were 0.26 eV from measured ones on average, and mostly too deep, and localised holes were up to 0.8 eV too deep; formation energies were 0.5 eV off for Schottky and Frenkel pairs, nearly all in halides, and a like calculation of neutral oxygen vacancies was 0.8 eV off. All those tests but the oxygen vacancies' had VASP's energies for the supercells, and not our DFT code's. The cells weren't relaxed again in our DFT code, which would usually change the energies only slightly. A capture's relaxation and emission peak are more sensitive to that."}, "notes": ["Charges from +1 to −1 were calculated, in a supercell of 76 atoms whose images lie 9.8 Å apart. There, at one mean-value k-point, away from Γ, VASP relaxed nine defect structures with PBEsol, and then, with r²SCAN, the best at each charge that the defect held. A relaxation stops, often at its first step in the second functional, once it is predicted to gain under 4 meV more in the first or 8 meV in the second, and that gain is counted. One that runs out of steps may have up to 50 meV left. The size correction (after Kumagai and Oba) uses a static permittivity of 13.9 to 15.1 by axis.", "The remaining notes are on the crystal's structure and ground state.", "Tm is calculated as trivalent, with its 4f electrons held in the core, so their moment and levels are left out. Its PAW file is pslibrary's, regenerated with an added f projector that was set by agreement with VASP.", "Tm's empty 4f level may really lie below the conduction band, and narrow the gap.", "Where empty 5f levels set the gap, that in r²SCAN can be far narrower than a hybrid functional's, and we haven't tested it against measurement.", "The ground state's values with spin–orbit coupling are our DFT code's without it, plus the changes that VASP finds in r²SCAN, since our DFT code can't add it with our PAW files that hold 4f electrons in the core."], "caution": "Some of these results are doubtful; see the notes after them.", "structure": {"cell": {"a": 9.787, "c": 9.18}, "sites": [["Tm", "18f", 0.0356, 0.2499, 0.6403], ["U", "3a", 0, 0, 0], ["O", "18f", 0.029, 0.2187, 0.3964], ["O", "18f", 0.0331, 0.1976, 0.8851]], "relaxed_in": "r²SCAN", "starting_structure": "a calculated one from the Open Quantum Materials Database"}, "values": {"host_band_gap_eV": 3.72, "stable_charges": null, "transition_levels": [{"charges": "+1/0", "above_valence_band_eV": null, "below_conduction_band_eV": null}, {"charges": "0/-1", "above_valence_band_eV": null, "below_conduction_band_eV": null}], "formation_energy_with_fermi_level_at_valence_band_top_eV": {"+1": null, "0": 1.35, "-1": 2.29}, "formation_energy_with_fermi_level_in_mid_gap_eV": 0.43, "growth_for_these_energies": {"favours_the_defect": "most", "chemical_potentials_from_elements_at_0_K_eV": {"Nb": -8.32, "U": -11.16}, "in_equilibrium_with": ["O₂ gas at 1000 K and 1 bar", "solid Tm₂O₃ from the Materials Project", "solid Tm₁₁Nb₃O₂₄ (structure by analogy)"]}, "unpaired_electrons": {"+1": null, "0": 1, "-1": 0}, "capture_of_a_carrier": {"charge_before": 0, "captures": "electron", "zero_phonon_line_eV": 2.78, "relaxation_energy_eV": 1.19, "mean_phonon_energy_meV": 47, "huang_rhys_factor": 25.2, "classical_barrier_to_nonradiative_capture_eV": 0.53, "emission_peak_if_radiative_eV": 1.58, "emission_width_at_300_K_eV": 0.66}}, "ground_state": {"method": "r²SCAN", "program": "our DFT code", "energy_above_hull_meV_per_atom": 0, "magnetic_order_without_4f_moments": "none"}, "notes_on_the_results": {"notes": ["Those differ slightly, which adds to the error of any difference between the runs, and can by itself fail a check.", "Aligned by the mean electrostatic potential, HSE06's valence-band top lies 0.73 eV below r²SCAN's, and its conduction-band bottom 0.88 eV above r²SCAN's, whose gap is 2.11 eV with the supercell's settings. These values leave out spin–orbit coupling, which narrows the ground state's gap by 0.18 eV. The 4f electrons of Tm are held in the core, so any band edge, level or trapping that they would bring is left out. Unless it is said below, a deep level stays put while those edges move, so its depth changes by that edge's shift.", "The formation energies and levels are from single points in our DFT code with r²SCAN, at the same k-point, on the structures that VASP relaxed: the perfect cell's and the defect's at charges of +1 and −1, and also as the trapped hole distorts it. The elements' energies are our DFT code's too, as the chemical potentials are. The structures, the spins, the orbitals that decide which states count and the relaxation that follows a capture are VASP's. So are r²SCAN's own gap and band edges above, and the energy by which the perfect crystal traps a carrier, which therefore compares only roughly with the energies here. Our DFT code holds the 4f electrons of Tm in the core too, with an f projector that was set by agreement with VASP.", "The level (+1/0) isn't settled, since if the localised hole comes out too deep, it comes out too near the valence band. At the level (0/−1) the hole is localised on a single O (one with 1 Nb and 3 Tm neighbours). Its energy is taken from the orbital that it empties, in the distorted cell with that orbital filled, since r²SCAN would spread it out, and moves with the valence-band top from r²SCAN to HSE06.", "At a charge of −1, it has 6 O at 2.03 Å, where U had 6 O at 2.08 Å. At a charge of +1, it has 6 O at 1.87 to 2.20 Å, where U had 6 O at 2.08 Å, and lies 0.4 Å off the site, and two O have formed a bond of 1.53 Å. At a charge of 0 the defect has the localised hole. 69% of its orbital is on one O, with 6% on another O nearby. The first O's bond to Nb, of 2.02 Å, lengthens by 0.20 Å, and its 3 bonds to Tm, of 2.26 to 2.73 Å, lengthen by between 0.03 and 0.28 Å.", "At a charge of 0 the defect can capture an electron from the conduction-band bottom, which frees 2.78 eV. The atoms then move, by 3.6 amu^½ Å in mass-weighted distance, and give 1.19 eV to phonons, so the emission peaks at 1.58 eV. Of that relaxation, 0.32 eV is the correction for the cell's size, mostly for the ions' polarisation beyond it. The motion and its forces are only those within the cell. By the forces that set off that motion, the phonons' mean energy is 47 meV, and so the Huang–Rhys factor is 25. That makes the band 0.56 eV wide at half its height in the cold, and 0.66 eV at 300 K. The two states' parabolas cross 0.53 eV up, which is the classical barrier to capture without light. Any error in HSE06's gap passes into these energies. Stiff modes rule the phonons' mean energy, so the Huang–Rhys factor is a lower bound. This isn't the light of a transition within Nb's own d or f shells, which wasn't calculated. The electron is taken from its band's edge, though by this method it first traps itself in this crystal, by 0.74 eV, which would lower the zero-phonon line by as much. In our tests in GaN, this method's emission peaks were 0.15 to 0.9 eV too low.", "Where Nb has a partly filled d or f shell, its levels are less sure, since r²SCAN misplaces such a shell. Much of the conduction-band bottom lies on U, whose 5f levels r²SCAN misplaces, so the defect's levels are less sure than usual.", "By this method a hole also traps itself in the perfect crystal, by 0.65 eV, so no more than the rest of its depth binds it to the defect.", "O₂ is taken as no richer than at 1000 K and 1 bar, and all else is at 0 K. With the Fermi level less than 1.43 eV below the conduction-band bottom its energy is below zero, so it would form until it had pushed the Fermi level back.", "The charge 0 is stable by only 0.20 eV, which is within this method's error, so it may not be stable at all. This Nb has no valence electron left to give once the defect's charge is −1, so at +1 the further holes are on the host's atoms. Only the nearest neighbours are listed, so longer bonds may be left out. HSE06 often makes so wide a gap too narrow, by a few tenths of an eV or, in the widest, by over 2 eV, so levels may lie further from one edge or both than is given, and one just inside the true gap may be missed. The edges' error also passes into the formation energies of charged states, and of those with a shallow or localised carrier.", "With two or more holes, this defect may have a lower structure than the search found, since two O atoms can then bond, and not every pair was tried. So the values that this is likeliest to change aren't given, and the others are for the structures that were found."]}, "run_times": {"this_property": ["Our DFT code, r²SCAN single point (19 atoms, 54 k-points): 11 s on 4 vCPUs (AMD EPYC).", "Our DFT code, HSE06 single point with band energies (19 atoms, 54 k-points, bands at 1 k-point): 93 s on 16 vCPUs (AMD EPYC).", "Our DFT code, r²SCAN single point with band energies (19 atoms, 100 k-points, bands at 4 k-points): 16 s on 4 vCPUs (AMD EPYC).", "Our DFT code, r²SCAN DFPT Γ-point phonons, permittivity and Born charges with their ground state (19 atoms, 81 k-points, 200-point k-mesh for the field's response in a reduced basis): 10 min on 16 vCPUs (AMD EPYC).", "pydefect, finite-size charge corrections, 15 runs: 2 to 3 s each on 4 vCPUs (AMD EPYC), summing to 36 s.", "Our DFT code, r²SCAN single point, 4 runs (76 atoms, 1 k-point): from 11 s to 21 s (charged cell) on 16 vCPUs (Intel Xeon), summing to 66 s.", "Our DFT code, r²SCAN single point with band energies (19 atoms, 100 k-points, bands at 14 k-points): 6 s on 16 vCPUs (Intel Xeon).", "Its runs, timed or not, include those on the perfect crystal, and any on an element, but not those behind its hull of competing phases."]}}